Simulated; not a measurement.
{"material": "amorphous SiO₂/largely crystalline HfO₂ with an oxide layer of 50% B and 50% Dy", "family": "dipole layers between amorphous silica and largely crystalline hafnia", "design": {"dopant": "B", "codopant": "Dy", "share": 50}, "added_cations_1e14_per_cm2": {"B": 3.63, "Dy": 3.63}, "method": "Learned potentials made this structure. NEP89 quenched the two films, and PET-MAD relaxed them, and then, with every mass set to 25 u, melted the middle of the stack at 5000 K, held it at 3200 K for 4.5 ps, cooled it to 1400 K in 9 ps and then to 100 K, and relaxed it. r²SCAN in our DFT code at 500 eV (PAW, Γ point, dipole correction) then relaxed it for up to 12 steps, towards 0.12 eV/Å. Atoms tagged 0 stayed where the potentials put them, and those tagged 2 moved as one body. The undoped stacks' and crystalline oxides' values were calculated beforehand in our DFT code, with the same PAW files. A threshold shift is the vacuum step of a blank, which is the same stack with a layer of HfO₂, less this stack's. The learned potential is poor for open 4f shells, so it melted Y in place of Dy, and only the DFT relaxation tells the two apart. There Dy is trivalent, with its 4f electrons held in the core, so their levels are left out of the gap.", "check_against_measurements": "This method missed its check: for six elements, differences between mean shifts were 0.32 V off, where 0.25 was allowed and predicting no change gives 0.44. That supports a large change's direction, and not its size. The other quantities are unchecked. No measured shift was compared for B. Measured with Dy alone, in other stacks: about −0.25 V from a 1 nm cap, of which an unknown share reached the interface (Van Elshocht et al., Journal of Vacuum Science and Technology B 27, 209, 2009).", "limits": "There is no silicon channel, gate metal or fixed charge, and the layer was put at the interface by hand. The potentials have no explicit long-range electrostatics. PET-MAD's energies favour large dipoles more than r²SCAN's do, so it probably exaggerates differences between layers. The slab's free faces can set its gap. The melt's height is fixed by an assumed volume for each oxide, which the added thickness mostly repeats.", "note": "This is one small glass. Its step scatters from glass to glass by 0.6 to 1.2 V, depending on the layer, so only the mean of many is a prediction. A state's shares are as our DFT code divides it among the atoms, and another division would give other shares.", "caution": "Some of these results are doubtful; see the notes after them.", "zero_of_the_shifts": "The blank only adds HfO₂ to HfO₂, which should shift nothing, yet its vacuum step lies 0.26 ± 0.05 V from that of the stack with no layer, for an unknown cause. So the zero of these shifts is unsure by about that much, and those from the blank were mostly more negative than the measured ones.", "threshold_shift_of_all_cells_V": {"mean": -0.361, "standard_error": 0.077, "cells": 128, "mean_from_the_stack_with_no_layer": -0.097}, "r2SCAN": {"vacuum_step_hafnia_less_silica_eV": -0.524, "slab_gap_eV": 4.56, "highest_filled_state_shares": {"Si": 0.0, "O": 0.95, "Hf": 0.05, "B": 0.0, "Dy": 0.0}, "lowest_empty_state_shares": {"Si": 0.0, "O": 0.39, "Hf": 0.6, "B": 0.01, "Dy": 0.0}, "threshold_shift_V": -1.004, "largest_force_left_eV_per_angstrom": 0.215, "dopants": {"B": {"effective_coordination_number": 2.73, "oxygen_bond_angstrom": 1.338, "share_of_its_oxygens_on_Si": 0.18, "share_of_its_oxygens_on_Hf": 0.64}, "Dy": {"effective_coordination_number": 5.56, "oxygen_bond_angstrom": 2.263, "share_of_its_oxygens_on_Si": 0.45, "share_of_its_oxygens_on_Hf": 0.68}}, "Si_O_Si_bridges": 41, "oxygens_on_one_Si": 14, "O_O_bonds": 0}, "structure_from_the_learned_potentials": {"cell_angstrom": [10.5, 10.5, 29.0], "elements": "Si O O O O O O O O O Si O Si O O Si Si Si O O O O Si O O O O O Si O O Si O O O Si Si O O O O O O O O Si O Si O O Si Si Si O Si Si Si Si O O Si O O Si O O O Si O O Si O O O Hf Hf Hf O O Hf Hf O O O O Hf O O O Hf O O Hf O O O Hf O O Hf Hf Hf O Hf O O O O Hf O Hf O O O Hf Hf O O O O Hf O Hf O Hf O O O O Hf O O O O O O O Hf O O O O Hf Hf O O O B B Dy Dy Dy O O O O O B O B O Dy O O", "tags": "10111111100010110000100100100100111111000100100010111111100011001100011121121111111122221112121212122121122122222111212221212212122211211121122211111111111111111111", "positions_angstrom": [[9.394, 1.613, 14.33], [1.604, 3.578, 8.696], [9.005, 1.589, 9.896], [2.698, 1.246, 9.476], [6.631, 3.89, 17.802], [8.287, 9.622, 9.864], [6.121, 0.013, 12.994], [5.611, 4.84, 11.23], [9.645, 7.781, 16.616], [5.848, 6.997, 9.058], [1.526, 3.075, 7.163], [8.261, 9.441, 5.431], [10.01, 1.53, 11.198], [1.726, 1.472, 7.097], [9.653, 7.936, 11.572], [10.016, 6.812, 10.384], [8.939, 3.014, 6.078], [4.393, 4.19, 7.105], [9.164, 0.213, 7.554], [5.529, 4.785, 6.046], [4.681, 0.278, 10.873], [5.599, 0.946, 6.26], [9.341, 0.075, 5.937], [5.236, 1.315, 15.489], [7.541, 5.536, 7.616], [2.897, 3.779, 6.499], [5.272, 2.436, 12.256], [0.413, 10.182, 5.675], [8.28, 0.438, 8.875], [0.118, 5.496, 10.997], [4.138, 5.215, 8.337], [7.196, 8.347, 6.064], [0.836, 2.491, 11.005], [8.184, 6.602, 14.768], [2.714, 9.26, 10.14], [3.767, 1.089, 14.989], [1.952, 8.367, 9.012], [8.006, 1.868, 15.062], [1.435, 9.415, 7.915], [3.192, 10.084, 6.027], [8.231, 4.339, 5.374], [10.402, 10.443, 11.248], [5.116, 2.912, 7.8], [6.744, 0.899, 8.59], [8.565, 6.7, 9.65], [7.1, 5.345, 6.056], [7.702, 2.66, 7.101], [7.386, 6.855, 8.56], [3.149, 7.476, 8.382], [7.171, 6.848, 5.376], [2.101, 2.659, 9.942], [4.28, 6.588, 9.139], [4.928, 0.851, 12.357], [9.482, 1.92, 12.696], [3.681, 10.468, 9.651], [8.415, 4.971, 14.687], [9.132, 9.426, 11.228], [1.708, 10.411, 6.659], [7.702, 8.119, 7.593], [9.097, 1.572, 5.286], [4.511, 3.744, 11.731], [5.41, 7.044, 12.996], [4.488, 10.1, 8.256], [6.295, 1.896, 7.398], [0.645, 7.557, 9.472], [3.657, 0.804, 13.372], [5.653, 8.899, 6.081], [4.717, 10.113, 6.647], [10.487, 3.394, 6.588], [3.278, 3.378, 10.751], [4.732, 6.06, 11.988], [3.888, 6.666, 10.72], [4.677, 5.982, 23.714], [1.054, 5.966, 20.08], [3.12, 8.205, 16.49], [6.116, 9.485, 22.187], [6.426, 2.839, 16.026], [1.245, 9.44, 20.036], [3.751, 4.862, 12.713], [7.521, 0.809, 19.562], [2.206, 7.609, 19.619], [4.773, 3.934, 15.837], [6.069, 9.732, 19.848], [6.281, 5.575, 19.896], [2.235, 5.984, 23.663], [0.865, 2.484, 22.182], [9.928, 9.484, 23.714], [5.001, 0.735, 21.896], [1.295, 2.581, 20.015], [2.952, 4.26, 16.302], [5.037, 8.802, 16.449], [10.25, 7.734, 21.899], [5.096, 10.076, 18.147], [5.002, 7.733, 21.9], [3.582, 6.088, 19.553], [10.251, 4.235, 21.898], [8.514, 6.255, 17.42], [2.235, 2.484, 23.655], [8.614, 7.382, 19.152], [8.781, 4.232, 23.291], [6.118, 2.484, 22.192], [7.574, 3.975, 19.636], [9.928, 5.983, 23.714], [5.131, 5.433, 18.238], [6.635, 0.834, 17.761], [5.001, 4.232, 21.9], [2.277, 0.731, 21.7], [9.107, 4.7, 16.172], [0.866, 5.984, 22.188], [2.235, 9.487, 23.66], [3.529, 4.231, 23.288], [7.486, 2.486, 23.67], [7.529, 4.229, 21.707], [3.675, 0.854, 18.682], [2.27, 4.408, 19.545], [1.125, 0.654, 15.862], [7.529, 0.739, 21.707], [8.801, 2.292, 19.116], [7.528, 7.733, 21.706], [4.676, 9.483, 23.711], [3.529, 0.732, 23.286], [6.367, 2.401, 20.148], [6.115, 5.982, 22.19], [1.382, 4.239, 17.69], [3.53, 7.732, 23.289], [7.486, 9.487, 23.66], [1.953, 5.226, 14.784], [2.279, 4.235, 21.701], [9.127, 4.871, 18.715], [8.78, 7.733, 23.29], [9.929, 2.482, 23.711], [10.25, 0.733, 21.896], [8.884, 9.734, 19.873], [0.684, 6.868, 13.736], [4.676, 2.481, 23.714], [3.794, 3.894, 18.288], [2.64, 2.216, 15.45], [1.931, 0.752, 19.471], [7.486, 5.985, 23.662], [1.015, 9.053, 16.146], [6.592, 6.514, 17.139], [2.278, 7.733, 21.705], [0.866, 9.484, 22.186], [8.781, 0.733, 23.29], [10.037, 0.081, 14.58], [3.016, 10.314, 15.691], [3.46, 8.713, 18.486], [8.651, 8.496, 19.725], [1.846, 6.576, 14.411], [0.766, 4.683, 12.81], [6.004, 7.255, 15.074], [10.058, 3.16, 17.534], [1.289, 7.406, 17.717], [2.815, 7.486, 14.639], [6.949, 4.338, 14.738], [0.795, 1.058, 17.729], [3.774, 6.246, 16.794], [0.43, 8.085, 16.92], [8.308, 9.737, 12.586], [7.157, 9.759, 13.392], [9.366, 4.504, 13.519], [9.524, 8.322, 14.292], [0.048, 2.362, 15.259], [7.272, 9.02, 14.5]]}, "structure_after_r2SCAN": {"cell_angstrom": [10.5, 10.5, 29.0], "elements": "Si O O O O O O O O O Si O Si O O Si Si Si O O O O Si O O O O O Si O O Si O O O Si Si O O O O O O O O Si O Si O O Si Si Si O Si Si Si Si O O Si O O Si O O O Si O O Si O O O Hf Hf Hf O O Hf Hf O O O O Hf O O O Hf O O Hf O O O Hf O O Hf Hf Hf O Hf O O O O Hf O Hf O O O Hf Hf O O O O Hf O Hf O Hf O O O O Hf O O O O O O O Hf O O O O Hf Hf O O O B B Dy Dy Dy O O O O O B O B O Dy O O", "tags": "10111111100010110000100100100100111111000100100010111111100011001100011121121111111122221112121212122121122122222111212221212212122211211121122211111111111111111111", "positions_angstrom": [[9.132, 1.555, 14.154], [1.604, 3.578, 8.696], [9.027, 1.587, 9.835], [2.754, 1.281, 9.462], [6.422, 3.904, 17.52], [8.295, 9.596, 9.802], [5.935, -0.052, 13.111], [5.676, 4.824, 10.94], [9.501, 7.744, 16.496], [5.848, 6.997, 9.058], [1.526, 3.075, 7.163], [8.261, 9.441, 5.431], [10.026, 1.495, 11.12], [1.726, 1.472, 7.097], [9.583, 7.929, 11.597], [9.996, 6.806, 10.413], [8.939, 3.014, 6.078], [4.393, 4.19, 7.105], [9.164, 0.213, 7.554], [5.529, 4.785, 6.046], [4.722, 0.235, 10.85], [5.599, 0.946, 6.26], [9.341, 0.075, 5.937], [4.91, 0.922, 15.698], [7.541, 5.536, 7.616], [2.897, 3.779, 6.499], [5.487, 2.416, 12.052], [0.413, 10.182, 5.675], [8.28, 0.438, 8.875], [0.029, 5.438, 10.974], [4.138, 5.215, 8.337], [7.196, 8.347, 6.064], [0.856, 2.444, 10.959], [8.073, 6.513, 14.8], [2.703, 9.29, 10.142], [3.544, 1.088, 14.871], [1.946, 8.379, 9.032], [7.662, 1.85, 14.668], [1.435, 9.415, 7.915], [3.192, 10.084, 6.027], [8.231, 4.339, 5.374], [10.348, 10.408, 11.256], [5.116, 2.912, 7.8], [6.744, 0.899, 8.59], [8.566, 6.72, 9.638], [7.1, 5.345, 6.056], [7.702, 2.66, 7.101], [7.386, 6.855, 8.56], [3.138, 7.487, 8.385], [7.171, 6.848, 5.376], [2.154, 2.686, 9.952], [4.276, 6.591, 9.129], [4.956, 0.897, 12.297], [9.492, 1.997, 12.578], [3.695, 10.475, 9.649], [8.116, 4.878, 14.599], [9.054, 9.412, 11.212], [1.708, 10.411, 6.659], [7.702, 8.119, 7.593], [9.097, 1.572, 5.286], [4.669, 3.737, 11.642], [5.685, 7.07, 12.711], [4.488, 10.1, 8.256], [6.295, 1.896, 7.398], [0.658, 7.572, 9.551], [3.644, 1.104, 13.236], [5.653, 8.899, 6.081], [4.717, 10.113, 6.647], [10.487, 3.394, 6.588], [3.302, 3.389, 10.809], [4.905, 6.038, 11.835], [3.882, 6.641, 10.7], [4.574, 5.926, 23.361], [0.993, 5.93, 19.708], [2.968, 8.124, 16.027], [6.013, 9.429, 21.835], [6.198, 2.62, 15.907], [1.135, 9.383, 19.694], [4.127, 4.848, 12.732], [7.387, 0.706, 19.22], [2.108, 7.61, 19.243], [4.451, 3.271, 15.246], [5.9, 9.754, 19.291], [6.202, 5.544, 19.653], [2.133, 5.928, 23.31], [0.763, 2.428, 21.829], [9.825, 9.428, 23.361], [4.898, 0.679, 21.543], [1.195, 2.556, 19.619], [2.917, 4.197, 15.971], [4.855, 8.696, 15.996], [10.147, 7.678, 21.547], [4.949, 10.156, 17.547], [4.9, 7.677, 21.548], [3.494, 6.121, 19.2], [10.149, 4.179, 21.545], [8.406, 6.183, 17.186], [2.133, 2.429, 23.303], [8.585, 7.211, 18.962], [8.679, 4.177, 22.938], [6.016, 2.428, 21.84], [7.451, 3.873, 19.312], [9.825, 5.928, 23.361], [5.069, 5.52, 18.017], [6.617, 0.96, 17.37], [4.899, 4.177, 21.547], [2.174, 0.676, 21.348], [8.974, 4.527, 15.959], [0.764, 5.929, 21.835], [2.133, 9.432, 23.308], [3.426, 4.176, 22.935], [7.384, 2.431, 23.317], [7.427, 4.174, 21.354], [3.522, 0.85, 18.269], [2.202, 4.382, 19.187], [0.871, 0.521, 15.6], [7.426, 0.684, 21.354], [8.69, 2.211, 18.866], [7.426, 7.678, 21.353], [4.574, 9.427, 23.359], [3.427, 0.676, 22.933], [6.236, 2.312, 19.803], [6.013, 5.927, 21.837], [1.338, 4.213, 17.34], [3.428, 7.676, 22.936], [7.383, 9.432, 23.308], [1.823, 4.953, 14.382], [2.176, 4.18, 21.349], [9.025, 4.756, 18.452], [8.678, 7.678, 22.937], [9.827, 2.427, 23.358], [10.147, 0.678, 21.543], [8.687, 9.584, 19.608], [0.322, 6.548, 13.666], [4.574, 2.426, 23.362], [3.761, 3.937, 17.917], [2.289, 2.056, 15.326], [1.827, 0.699, 19.128], [7.384, 5.929, 23.31], [0.797, 8.897, 15.716], [6.506, 6.621, 17.038], [2.176, 7.678, 21.353], [0.764, 9.428, 21.833], [8.679, 0.678, 22.938], [9.726, 0.02, 14.375], [2.743, 10.175, 15.228], [3.296, 8.722, 18.012], [8.491, 8.325, 19.544], [1.593, 6.314, 14.11], [0.265, 4.364, 12.764], [5.875, 7.036, 14.887], [10.019, 3.074, 17.347], [1.25, 7.293, 17.317], [2.534, 7.266, 14.265], [6.591, 4.453, 14.838], [0.595, 0.875, 17.475], [3.864, 6.094, 16.256], [0.316, 7.979, 16.613], [8.088, 9.79, 12.428], [7.014, 9.671, 13.328], [8.783, 4.43, 13.246], [9.379, 8.204, 14.178], [-0.26, 2.273, 15.127], [7.208, 8.856, 14.362]]}, "notes_on_the_results": {"known_limit": "Where our DFT code holds a lanthanide's 4f shell in the core, it uses pslibrary's PAW files with an added f projector. That projector was set by agreement with VASP, so a repeat in VASP isn't wholly independent. "}, "run_times": ["melt and quench of 2 cells with the learned potential PET-MAD, 64 runs (164 atoms): 2,063 to 5,415 s each on 4 vCPUs (AMD EPYC, Intel Xeon).", "r²SCAN relaxation in our DFT code, 128 runs (164 atoms): 121 to 945 s each on 16 vCPUs (AMD EPYC, Intel Xeon).", "HSE06 single point in our DFT code, 4 runs (164 atoms): 488 to 1,310 s each on 16 vCPUs (AMD EPYC, Intel Xeon)."]}